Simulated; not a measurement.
{"formula": "C4H12Cl4FeP", "space_group": "P6_3mc", "property": "Bader charges", "method": {"name": "r²SCAN+rVV10, with Bader's analysis of the density", "program": "our DFT code", "known_error": "In our tests on over 100 crystals, our DFT code's and VASP's mean charges of an element differed by 0.01 e in the median, and by about 0.3 e at most, in perchlorates, where our DFT code's match a calculation with all the electrons."}, "notes": ["A Bader charge is not an oxidation state: in a salt it's usually smaller, and in an alloy it also counts how the atoms share the space.", "Our own script averages the atoms' charges, and gives any maximum of the density on a bond between two like atoms of a non-metal or metalloid to those atoms.", "The remaining notes are on the crystal's structure and ground state.", "Without a U, the gap in r²SCAN+rVV10 of a compound with moments on an open d shell can be several times too narrow.", "r²SCAN+rVV10 can choose the wrong magnetic order, or give one to a crystal that really has none."], "structure": {"cell": {"a": 7.472, "c": 12.114}, "sites": [["Fe", "2a", 0, 0, -0.0035], ["C", "2b", "1/3", "2/3", 0.0951], ["C", "6c", 0.4635, 0.5365, 0.2914], ["P", "2b", "1/3", "2/3", 0.2425], ["H", "6c", 0.2537, 0.7463, 0.0658], ["H", "6c", 0.4632, 0.5368, 0.3814], ["H", "12d", -0.0051, 0.3779, 0.2608], ["Cl", "2a", 0, 0, 0.3148], ["Cl", "6c", 0.1611, 0.8389, 0.5542]], "relaxed_in": "r²SCAN+rVV10", "starting_structure": "a calculated one from the Materials Project"}, "values": {"mean_charges_e": {"Fe": 1.53, "C": -0.78, "P": 2.88, "H": 0.09, "Cl": -0.6}, "mean_basin_volumes_Å3": {"Fe": 11.1, "C": 13.2, "P": 6.2, "H": 6.3, "Cl": 33.1}}, "ground_state": {"method": "r²SCAN+rVV10", "program": "our DFT code", "energy_above_hull_meV_per_atom": 0, "magnetic_order": "antiferromagnetic"}, "notes_on_the_results": {"notes": ["The basins leave out 5% of the cell, where the density is under 0.001 electrons per bohr³."]}, "run_times": {"this_property": ["Our DFT code, r²SCAN+rVV10 single point with Bader charges (88 atoms, 54 k-points, spin-polarised): 2.3 min on 16 vCPUs (AMD EPYC)."]}}